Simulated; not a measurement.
{"formula": "TlSb4F13", "space_group": "I-4", "property": "second-order optical susceptibility", "method": {"name": "r²SCAN perturbation theory to third order, for the electrons at low frequency with the ions held", "program": "The DFT code, with our own scripts for the figures over directions", "known_error": "In our tests on 17 crystals with gaps over 1.5 eV in r²SCAN, a main entry was typically 15% from the one measured with infrared light and at worst 3 times it, in NaNO₂, and small entries were far rougher."}, "notes": ["The response has local fields but no excitons, and keeps r²SCAN's own gap, which is about 5.3 eV on its k-mesh, though a mesh can miss the band edges.", "d is half of χ⁽²⁾, in Voigt's notation with x, y and z along a, b and c. Symmetry, and Kleinman's at low frequency, gives the entries that aren't listed, and all change sign in the inverted crystal.", "A powder's d is Kurtz and Perry's root mean square over orientations, which ignores phase matching. The largest d is a size, without its sign.", "Miller's ratio is the powder's d over the cube of the mean linear susceptibility.", "The tests that give the known error had no compound of Tl.", "The values leave out spin–orbit coupling.", "The remaining notes are on the crystal's structure and ground state.", "Without spin–orbit coupling, the gap in r²SCAN of a halide of Tl or Pb is typically about 10% too narrow."], "values": {"powder_d_pm_per_V": 0.18, "largest_d_with_pump_and_harmonic_polarised_alike_pm_per_V": 0.25, "light_polarised_for_that_d": "at θ = 55° from z and φ = 14° from x", "d_pm_per_V": {"d31": 0.19, "d14": 0.1}, "refractive_indices_for_light_polarised": {"across c": 1.652, "along c": 1.68}, "miller_ratio_pm_per_V": 0.033}, "structure": {"cell": {"a": 9.559, "c": 6.564}, "sites": [["Tl", "2a", 0, 0, 0], ["Sb", "8g", 0.0218, 0.3003, 0.4958], ["F", "2c", 0, 0.5, 0.25], ["F", "8g", 0.0736, 0.8489, 0.6542], ["F", "8g", 0.0813, 0.3676, 0.904], ["F", "8g", 0.0993, 0.7653, 0.2774]], "relaxed_in": "r²SCAN", "starting_structure": "a measured one from the Crystallography Open Database"}, "ground_state": {"method": "r²SCAN", "program": "dft", "energy_above_hull_meV_per_atom": 0, "magnetic_order": "none"}, "run_times": {"this_property": ["r²SCAN DFPT Raman tensors and χ⁽²⁾ with their ground state (18 atoms, 3×3×3 k-mesh, further k-points of its own for the field's response): 36 s on 16 vCPUs (AMD EPYC)."]}}